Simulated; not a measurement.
{"formula": "HfZr2N3", "space_group": "Immm", "property": "plasma frequency and Fermi velocity", "method": {"name": "r²SCAN", "program": "The DFT code and BoltzTraP2 26.3.1", "known_error": "In our tests on 28 metals, its plasma frequencies missed the measured ones by 13% in the median and were mostly too high, most of all in the magnets Fe and FeSn, at 1.7 and 2.6 times the measured."}, "notes": ["BoltzTraP2 interpolated the bands from 1178 irreducible k-points. The sums over the Fermi surface are at 300 K, without spin–orbit coupling. The plasma frequency is Drude's, unscreened. All electrons are taken to have one mean free path λ, which isn't calculated. Correlations that make electrons heavier are left out."], "values": {"plasma_frequency_eV": 8.0, "rms_fermi_velocity_1e5_m_per_s": 9.69, "resistivity_times_mean_free_path_1e-16_ohm_m2": 7.77, "lowest_plasma_frequency_eV": 7.05, "highest_plasma_frequency_eV": 8.84, "resistivity_times_mean_free_path_along_best_axis_1e-16_ohm_m2": 6.61, "resistivity_times_mean_free_path_along_worst_axis_1e-16_ohm_m2": 9.54}, "structure": {"cell": {"a": 3.225, "b": 4.563, "c": 9.709}, "sites": [["Hf", "2a", 0, 0, 0], ["Zr", "4i", 0, 0, 0.3315], ["N", "2d", 0.5, 0, 0.5], ["N", "4j", 0.5, 0, 0.1608]], "relaxed_in": "r²SCAN", "starting_structure": "a calculated one from the Alexandria database"}, "ground_state": {"method": "r²SCAN", "program": "dft", "energy_above_hull_meV_per_atom": 40, "magnetic_order": "none"}, "notes_on_the_results": {"notes": ["The plasma frequency is 8.84 eV along b, 8.03 along a and 7.05 along c, with a root mean square of 8.00. On their own k-mesh, these sums have 0.31 states per eV and atom at the Fermi level.", "The resistivity times λ is 6.61 × 10⁻¹⁶ Ω m² along b, 7.69 along a and 9.54 along c, with a harmonic mean of 7.77."]}, "run_times": {"this_property": ["r²SCAN single point with band energies, 4 runs (6 atoms, 576 k-points): from 14 s (bands at 320 k-points) to 16 s (bands at 454 k-points) on 4 vCPUs (AMD EPYC), summing to 59 s.", "r²SCAN single point with band energies (6 atoms, 576 k-points, bands at 1,178 k-points): 16 s on 16 vCPUs (AMD EPYC).", "BoltzTraP2, band interpolation and Boltzmann transport, 3 runs (6 atoms, 4 bands): from 9 s (188 irreducible k-points) to 14 s (1,178 irreducible k-points) on 4 vCPUs (Intel Xeon), summing to 34 s.", "Together these used 10 vCPU-minutes."]}}